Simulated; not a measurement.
{"material": "P-3m1 Ta₂C(0001) on C2/m Ni₃Sn₄(100)", "family": "joints between two conductors", "design": {"substrate": "Ni3Sn4", "film": "Ta2C", "fit": 1}, "method": "One abrupt interface between two stoichiometric slabs in vacuum, at 0 K, with the film strained to the substrate. Indices are on the axes of each space group's standard setting. Each crystal was relaxed beforehand in r²SCAN+rVV10 in VASP. The learned potential PET-MAD ranked its faces and endings, and with D3 chose the arrangement, and but for magnetic metals and some other magnets set the film's thinning and inner displacements and each slab's far face, which DFT holds as they are. r²SCAN+rVV10 in our DFT code (PAW, 480 eV, dipole correction) relaxed up to 6 Å on each side of the interface, and the same atoms of each slab alone, for up to three pairs of endings. The values are those of the pair with the highest work of separation less the cost of its two cuts, which is the potential's less what the bare slabs gain in DFT. That pair's bare substrate is then looked up in a table, made once beforehand, of the slabs that this library's calculations relaxed for the same cut of that face. The lowest in the same cell and on the same k-mesh is taken, unless one on another mesh, or in a smaller cell that tiles this one, is clearly lower. Any with more paired anions is passed over. The table's slab is run as it stands, in this cell and on this k-mesh, and here it's 0.48 J/m² lower than the search's own. So the work of separation, the substrate's bare levels and the contact potential are that slab's. The bare film is the search's own, and may not be its lowest.", "check_against_measurements": {"summary": "The works were compared with published values for 30 pairs. The 6 pairs of solid elements, whose values rest on estimated surface energies, were 0.27 J/m² off (root mean square), but the 24 of a metal on a carbide, nitride or boride, mostly measured as liquid drops and then raised by 28% (the median by which the solid metals' calculated surface energies exceed their liquids' measured surface tensions), were 1.3 J/m² too high on average, and their differences hardly beat predicting none (1.15 against 1.26 J/m²). The work functions of 41 faces, nearly all of elements, were 0.31 eV off, and 0.11 eV too low on average. Works between other compounds, and the distance, are unchecked. About a fifth of the library was added after this comparison: most of its magnets, ordered alloys and semimetals, every crystal of over 24 atoms, and those with Pr, Nd or a noble gas.", "properties": {"work of separation": {"bar": "missed, with an error in a change of 1.18 J/m², against a bar of 0.45 and 1.44 for predicting no change", "least_change_taken_as_resolved": "1.45 J/m²"}, "contact potential": {"bar": "missed, with an error in a change of 0.41 eV, against a bar of 0.30 and 0.82 for predicting no change", "least_change_taken_as_resolved": "0.45 eV"}}}, "warnings": ["Nothing tests how far the two crystals would react in time, or whether this interface could be grown. Other faces, endings or oxygen contents can give very different values."], "caution": "Some of these results are doubtful; see the notes after them.", "substrate": {"formula": "Ni3Sn4", "space_group": "C2/m", "lattice_lengths_A": [12.135, 4.041, 5.201], "face": "(100)", "cells_in_the_ending": 1, "outer_planes_before_relaxing": "Ni, Sn at 0.8 Å, Sn at 2.0 Å, Ni at 2.5 Å", "on_the_relaxed_bare_face": "each element's outermost atom lies at a depth of 0.0 Å for Ni and 0.1 Å for Sn", "bare_work_function_eV": 4.52}, "film": {"formula": "Ta2C", "space_group": "P-3m1", "lattice_lengths_A": [3.103, 3.103, 4.935], "face": "(0001)", "cells_in_the_ending": 1, "outer_planes_before_relaxing": "Ta, C at 1.3 Å, Ta at 2.5 Å", "on_the_relaxed_bare_face": "each element's outermost atom lies at a depth of 0.0 Å for Ta and 1.3 Å for C", "note": "The lattice lengths are the unstrained crystal's, and the bare levels the strained film's.", "bare_work_function_eV": 5.08}, "fit": "8 cells of Ta₂C(0001) on 3 of Ni₃Sn₄(100), with [1-100] along [001], in 63.0 Å² and 114 atoms; the film is strained by −2.3% and −3.2% in the plane and +2.1% along its normal", "values": {"work_of_separation_J_per_m2": 3.48, "shortest_distance_across_A": 2.41, "contact_potential_eV": 0.56}, "standard_errors": {}, "definitions": {"work_of_separation_J_per_m2": "The energy to part the interface into two relaxed slabs, with the film still strained.", "shortest_distance_across_A": "The shortest distance between an atom of the substrate and one of the film.", "contact_potential_eV": "The film's work function less the substrate's, on the bare faces that join."}, "search": ["the learned potential PET-MAD, with D3's dispersion, relaxed 48 placings of 3 pairs of endings, and has a work of separation of 4.23 J/m² for this one, against its own bare slabs", "Ni₃Sn₄ ends, before relaxing and in one cell of its face, in Ni, Sn at 0.8 Å, Sn at 2.0 Å, Ni at 2.5 Å", "Ta₂C ends, before relaxing and in one cell of its face, in Ta, C at 1.3 Å, Ta at 2.5 Å"], "other_endings": ["with Ni₃Sn₄ ending in Sn, Ni at 0.5 Å, Ni at 1.3 Å, Sn at 1.8 Å, the search's own cells rank 0.39 J/m² behind in the same DFT, and that pair was taken no further", "with Ni₃Sn₄ ending in Sn, Ni at 0.8 Å, Sn at 1.7 Å, Sn at 2.9 Å, the search's own cells rank 0.50 J/m² behind in the same DFT, and that pair was taken no further"], "bonding": "shortest distance across 2.41 Å (Ta–Ni, the film's atom first); contacts within 1.17 times their covalent radii and 0.7 Å of both atoms' shortest: Ta–Ni 14.3 per nm² at 2.41–3.06 Å, Ta–Sn 7.9 per nm² at 2.78–3.43 Å", "structure": {"cell_A": [[0.0, 5.201, 0.0], [-12.122, 0.0, 0.0], [0.0, 0.0, 38.4]], "symbols": "Sn Sn Ni Ni Sn Sn Ni Sn Sn Ni Ni Sn Sn Ni Sn Sn Ni Ni Sn Sn Ni Sn Sn Ni Ni Sn Sn Ni Sn Sn Ni Ni Sn Sn Ni Sn Sn Ni Ni Sn Sn Ni Ta C Ta Ta C Ta Ta C Ta Ta C Ta Ta C Ta Ta C Ta Ta C Ta Ta C Ta Ta C Ta Ta C Ta Ta C Ta Ta C Ta Ta C Ta Ta C Ta Ta C Ta Ta C Ta Ta C Ta Ta C Ta Ta C Ta Ta C Ta Ta C Ta Ta C Ta Ta C Ta Ta C Ta", "substrate_atoms": 42, "positions_from_the_learned_potential_A": [[-6.06, 0.59, 6.65], [-8.09, 3.58, 7.59], [-8.08, 1.03, 8.37], [-6.06, 4.71, 9.1], [-6.06, 2.15, 9.55], [-8.08, 4.99, 10.72], [-6.06, 3.62, 11.6], [-4.04, 2.23, 12.42], [-6.09, 5.15, 13.6], [-6.08, 2.57, 14.11], [-4.04, 1.11, 14.81], [-8.18, 3.6, 15.41], [-6.11, 1.7, 16.53], [-7.8, 5.12, 17.25], [-2.02, 0.59, 6.65], [-4.04, 3.58, 7.59], [-4.04, 1.03, 8.37], [-2.02, 4.71, 9.1], [-2.02, 2.15, 9.55], [-4.04, 4.99, 10.72], [-2.02, 3.62, 11.6], [-0.0, 2.22, 12.42], [-1.99, 5.14, 13.61], [-2.0, 2.57, 14.11], [-12.09, 1.0, 14.88], [-4.05, 3.73, 15.42], [-1.98, 1.72, 16.54], [-4.06, 0.2, 17.26], [-10.1, 0.59, 6.65], [-0.0, 3.58, 7.59], [-0.0, 1.03, 8.37], [-10.1, 4.71, 9.1], [-10.1, 2.15, 9.55], [-0.0, 4.99, 10.72], [-10.1, 3.62, 11.6], [-8.09, 2.22, 12.42], [-10.11, 5.13, 13.54], [-10.11, 2.5, 14.14], [-8.12, 1.01, 14.87], [-12.02, 3.6, 15.41], [-10.11, 1.2, 16.68], [-0.33, 5.12, 17.25], [-7.09, 0.11, 31.75], [-5.57, 4.44, 30.45], [-5.57, 0.98, 29.15], [-7.09, 0.11, 26.71], [-5.57, 4.45, 25.42], [-5.57, 0.98, 24.14], [-7.09, 0.11, 21.69], [-5.57, 4.41, 20.38], [-5.59, 0.96, 19.15], [-10.12, 0.11, 31.75], [-8.6, 4.44, 30.45], [-8.6, 0.98, 29.15], [-10.12, 0.11, 26.71], [-8.6, 4.45, 25.42], [-8.6, 0.98, 24.14], [-10.12, 0.13, 21.7], [-8.62, 4.47, 20.4], [-8.63, 1.04, 19.2], [-8.6, 2.71, 31.75], [-7.09, 1.84, 30.45], [-7.08, 3.58, 29.15], [-8.6, 2.71, 26.71], [-7.09, 1.85, 25.42], [-7.09, 3.58, 24.14], [-8.61, 2.74, 21.7], [-7.09, 1.86, 20.43], [-7.1, 3.59, 19.1], [-1.03, 0.11, 31.75], [-11.63, 4.44, 30.45], [-11.63, 0.98, 29.15], [-1.03, 0.11, 26.71], [-11.64, 4.45, 25.42], [-11.63, 0.98, 24.14], [-1.04, 0.11, 21.69], [-11.63, 4.47, 20.4], [-11.62, 1.04, 19.2], [-11.63, 2.71, 31.75], [-10.12, 1.84, 30.45], [-10.12, 3.58, 29.15], [-11.63, 2.71, 26.71], [-10.12, 1.85, 25.42], [-10.12, 3.58, 24.14], [-11.64, 2.74, 21.71], [-10.12, 1.92, 20.45], [-10.13, 3.63, 19.04], [-4.06, 0.11, 31.75], [-2.54, 4.44, 30.45], [-2.54, 0.98, 29.15], [-4.06, 0.11, 26.71], [-2.54, 4.45, 25.42], [-2.54, 0.98, 24.14], [-4.06, 0.09, 21.67], [-2.55, 4.41, 20.38], [-2.53, 0.96, 19.15], [-2.54, 2.71, 31.75], [-1.02, 1.84, 30.45], [-1.02, 3.58, 29.15], [-2.54, 2.71, 26.71], [-1.03, 1.85, 25.42], [-1.03, 3.58, 24.14], [-2.56, 2.7, 21.69], [-1.03, 1.86, 20.43], [-1.03, 3.58, 19.11], [-5.57, 2.71, 31.75], [-4.05, 1.84, 30.45], [-4.05, 3.58, 29.15], [-5.57, 2.71, 26.71], [-4.06, 1.85, 25.42], [-4.06, 3.58, 24.14], [-5.57, 2.7, 21.69], [-4.06, 1.83, 20.4], [-4.06, 3.55, 19.07]], "relaxed_positions_A": [[-6.06, 0.59, 6.65], [-8.09, 3.58, 7.59], [-8.08, 1.03, 8.37], [-6.06, 4.71, 9.1], [-6.06, 2.15, 9.55], [-8.08, 4.99, 10.72], [-6.06, 3.62, 11.6], [-4.04, 2.22, 12.42], [-6.1, 5.16, 13.62], [-6.07, 2.6, 14.09], [-4.04, 1.16, 14.83], [-8.18, 3.61, 15.44], [-6.1, 1.77, 16.55], [-7.74, 5.13, 17.26], [-2.02, 0.59, 6.65], [-4.04, 3.58, 7.59], [-4.04, 1.03, 8.37], [-2.02, 4.71, 9.1], [-2.02, 2.15, 9.55], [-4.04, 4.99, 10.72], [-2.02, 3.62, 11.6], [-0.0, 2.21, 12.45], [-1.99, 5.16, 13.62], [-2.02, 2.59, 14.09], [-12.09, 1.02, 14.89], [-4.04, 3.79, 15.44], [-1.99, 1.77, 16.55], [-4.05, 0.26, 17.3], [-10.1, 0.59, 6.65], [-0.0, 3.58, 7.59], [-0.0, 1.03, 8.37], [-10.1, 4.71, 9.1], [-10.1, 2.15, 9.55], [-0.0, 4.99, 10.72], [-10.1, 3.62, 11.6], [-8.08, 2.21, 12.45], [-10.1, 5.15, 13.56], [-10.1, 2.54, 14.13], [-8.13, 1.03, 14.89], [-12.02, 3.61, 15.44], [-10.11, 1.19, 16.68], [-0.37, 5.12, 17.26], [-7.09, 0.09, 31.78], [-5.57, 4.42, 30.48], [-5.57, 0.96, 29.18], [-7.09, 0.09, 26.74], [-5.58, 4.43, 25.45], [-5.58, 0.96, 24.16], [-7.08, 0.1, 21.69], [-5.58, 4.41, 20.39], [-5.6, 0.97, 19.16], [-10.12, 0.09, 31.78], [-8.6, 4.42, 30.48], [-8.6, 0.96, 29.18], [-10.12, 0.09, 26.74], [-8.61, 4.43, 25.45], [-8.61, 0.96, 24.16], [-10.12, 0.12, 21.72], [-8.62, 4.46, 20.43], [-8.63, 1.03, 19.21], [-8.61, 2.69, 31.78], [-7.09, 1.82, 30.48], [-7.09, 3.56, 29.18], [-8.61, 2.69, 26.74], [-7.09, 1.83, 25.45], [-7.09, 3.56, 24.16], [-8.6, 2.73, 21.72], [-7.1, 1.85, 20.45], [-7.11, 3.57, 19.13], [-1.03, 0.09, 31.78], [-11.63, 4.42, 30.48], [-11.63, 0.96, 29.18], [-1.03, 0.09, 26.74], [-11.64, 4.43, 25.45], [-11.64, 0.96, 24.16], [-1.04, 0.1, 21.7], [-11.63, 4.46, 20.43], [-11.61, 1.03, 19.21], [-11.64, 2.69, 31.78], [-10.12, 1.82, 30.48], [-10.12, 3.56, 29.18], [-11.64, 2.69, 26.74], [-10.12, 1.83, 25.45], [-10.12, 3.56, 24.16], [-11.64, 2.73, 21.72], [-10.12, 1.9, 20.48], [-10.12, 3.62, 19.1], [-4.06, 0.09, 31.78], [-2.54, 4.42, 30.48], [-2.54, 0.96, 29.18], [-4.06, 0.09, 26.74], [-2.55, 4.43, 25.45], [-2.55, 0.96, 24.16], [-4.06, 0.1, 21.66], [-2.55, 4.41, 20.39], [-2.52, 0.97, 19.17], [-2.54, 2.69, 31.78], [-1.03, 1.82, 30.48], [-1.03, 3.56, 29.18], [-2.55, 2.69, 26.74], [-1.03, 1.83, 25.45], [-1.03, 3.56, 24.16], [-2.56, 2.7, 21.7], [-1.02, 1.85, 20.45], [-1.01, 3.57, 19.14], [-5.58, 2.69, 31.78], [-4.06, 1.82, 30.48], [-4.06, 3.56, 29.18], [-5.58, 2.69, 26.74], [-4.06, 1.83, 25.45], [-4.06, 3.56, 24.16], [-5.57, 2.7, 21.7], [-4.06, 1.84, 20.41], [-4.06, 3.56, 19.08]], "largest_force_eV_per_A": 0.042}, "notes_on_the_results": {"warnings": ["Alone, the slab of Ni₃Sn₄ has rearranged, moving an atom of Ni by 2.5 Å. Its bare levels are that slab's, and the work is measured against it.", "The method joins the film to the table's slab again only where under 0.5 J/m² of work is left, so this joined cell is the search's own, and may not be the lowest. A lower one would have a higher work, and could have another line-up and dipole.", "The comparison with measurements had each search's own bare slabs and joined cell, so it doesn't test a work that is found this way."]}, "run_times": ["structure search with the learned potential PET-MAD and D3 (114 atoms): 284 s on 16 vCPUs (AMD EPYC).", "r²SCAN+rVV10 relaxation of a slab in our DFT code, 7 runs (42 to 114 atoms): 74 to 468 s each on 16 vCPUs (AMD EPYC, Intel Xeon).", "r²SCAN+rVV10 single point of a slab in our DFT code, 7 runs (42 to 114 atoms): 74 to 653 s each on 16 vCPUs (AMD EPYC, Intel Xeon).", "r²SCAN+rVV10 single point of the table's slab in our DFT code (42 atoms): 65 s on 16 vCPUs (AMD EPYC)."]}